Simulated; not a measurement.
{"formula": "Rh2CrGa", "space_group": "I4/mmm", "property": "magnetic ground state among collinear orders", "method": {"name": "r²SCAN", "program": "dft", "known_error": "On metals of V to Ni other than oxides and halides in our tests, it told rightly whether a magnet has a net moment or is an antiferromagnet in 82 of 96, made strong magnets' net moments 14% too large on average, and gave moments to 13 of 22 that have no magnetic order. Its competing phases and elements may have used any of our builds. Put on one zero, their energies agreed within 0.13 meV per atom in nine of ten, but about one magnetic run in fifty ended in another state."}, "notes": ["The moments are spins alone, and a site's is that within a sphere whose radius is about 0.4 of its atom's shortest bond.", "Plain r²SCAN's moments in the antiferromagnetic metals that we tested were about right where the measured ones are large, but 1 to 2 μB too high where those are about 2 μB or less. Plain r²SCAN also gives moments, small or large, to many metals that have no magnetic order."], "caution": "Some of these results are doubtful; see the notes after them.", "structure": {"cell": {"a": 4.076, "c": 6.538}, "sites": [["Rh", "4d", 0, 0.5, 0.25], ["Cr", "2a", 0, 0, 0], ["Ga", "2b", 0, 0, 0.5]], "relaxed_in": "r²SCAN", "starting_structure": "a calculated one from the Open Quantum Materials Database"}, "values": {"magnetic_order": "antiferromagnetic", "kind_of_order_is_decided_in_this_method": true, "net_moment_μB_per_formula_unit": 0.0, "site_moments_μB": {"Cr": [2.77, -2.77]}, "list_of_orders": [{"order": "spins opposed in all of the Cr–Cr pairs at 4.04 Å, half at 4.38 Å and all at 6.63 Å", "energy_meV_per_magnetic_atom": -67}, {"order": "the ground state's order (spins opposed in half of the Cr–Cr pairs at 4.04 Å, half at 4.38 Å and all at 6.63 Å)", "energy_meV_per_magnetic_atom": -60}, {"order": "spins opposed in half of the Cr–Cr pairs at 4.04 Å, half at 4.38 Å and none at 6.63 Å", "energy_meV_per_magnetic_atom": -51}, {"order": "spins opposed in none of the Cr–Cr pairs at 4.04 Å, half at 4.38 Å and all at 6.63 Å", "energy_meV_per_magnetic_atom": -48}, {"order": "parallel spins", "energy_meV_per_magnetic_atom": 0}]}, "ground_state": {"method": "r²SCAN", "program": "dft", "energy_above_hull_meV_per_atom": 0}, "notes_on_the_results": {"notes": ["By their coarse meshes of k-points, the list's energies can be several meV off.", "Spins are opposed in half of the Cr–Cr pairs at 4.08 Å and in half at 4.36 Å. The spins form alternating (101) layers, 3.5 Å apart.", "This is the lowest state found from eight collinear starts. The list's distances and energies, per Cr, are from rougher runs with fewer k-points, on the structure relaxed from parallel spins. With the two compared states relaxed and with the full k-points, this state lies 64 meV per Cr below parallel spins. The order that is lowest in the list ends 2.2 meV per Cr above this one. The list leaves out further states, from −39 up."]}}